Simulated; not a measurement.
{"formula": "Er2Ni12As7", "space_group": "P-6", "property": "plasma frequency and Fermi velocity", "method": {"name": "r²SCAN", "program": "Our DFT code and BoltzTraP2 26.3.1", "known_error": "In our tests on 28 metals, its plasma frequencies missed the measured ones by 13% in the median and were mostly too high, most of all in the magnets Fe and FeSn, at 1.7 and 2.6 times the measured."}, "notes": ["BoltzTraP2 interpolated the bands from 234 irreducible k-points. The sums over the Fermi surface are at 300 K, without spin–orbit coupling. The plasma frequency is Drude's, unscreened. All electrons are taken to have one mean free path λ, which isn't calculated. Correlations that make electrons heavier are left out.", "The remaining notes are on the crystal's structure and ground state.", "Er is calculated as trivalent, with its 4f electrons held in the core, so their moment and levels are left out. Its PAW file is pslibrary's, regenerated with an added f projector that was set by agreement with VASP."], "values": {"plasma_frequency_eV": 1.94, "rms_fermi_velocity_1e5_m_per_s": 1.91, "resistivity_times_mean_free_path_1e-16_ohm_m2": 27.8, "lowest_plasma_frequency_eV": 1.28, "highest_plasma_frequency_eV": 2.84, "resistivity_times_mean_free_path_along_best_axis_1e-16_ohm_m2": 14.5, "resistivity_times_mean_free_path_along_worst_axis_1e-16_ohm_m2": 51.2}, "structure": {"cell": {"a": 9.275, "c": 3.786}, "sites": [["Er", "1a", 0, 0, 0], ["Er", "1d", "1/3", "2/3", 0.5], ["Ni", "3j", 0.104, 0.3918, 0], ["Ni", "3j", 0.3871, 0.2055, 0], ["Ni", "3k", 0.044, 0.7603, 0.5], ["Ni", "3k", 0.5511, 0.1221, 0.5], ["As", "1e", "2/3", "1/3", 0], ["As", "3j", 0.0723, 0.6224, 0], ["As", "3k", 0.2592, 0.0358, 0.5]], "relaxed_in": "r²SCAN", "starting_structure": "a measured one from the Crystallography Open Database"}, "ground_state": {"method": "r²SCAN", "program": "our DFT code", "energy_above_hull_meV_per_atom": 0, "magnetic_order_without_4f_moments": "none"}, "notes_on_the_results": {"notes": ["The plasma frequency is 1.28 eV in the ab plane and 2.84 along c, with a root mean square of 1.94. On their own k-mesh, these sums have 0.53 states per eV and atom at the Fermi level.", "The resistivity times λ is 51.2 × 10⁻¹⁶ Ω m² in the ab plane and 14.5 along c, with a harmonic mean of 27.8."]}, "run_times": {"this_property": ["Our DFT code, r²SCAN single point with band energies, 5 runs (21 atoms, 275 k-points): from 21 s (bands at 35 k-points) to 2.1 min (bands at 320 k-points) on 16 vCPUs (AMD EPYC), summing to 5.6 min.", "BoltzTraP2, band interpolation and Boltzmann transport, 3 runs (21 atoms, 9 bands): from 4 s (35 irreducible k-points) to 5 s (81 irreducible k-points) on 4 vCPUs (AMD EPYC), summing to 13 s.", "Together these used 91 vCPU-minutes."]}}